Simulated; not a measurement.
{"formula": "C14H18F2N6O6", "space_group": "P-1", "property": "spin–orbit splittings at the band edges", "method": {"name": "r²SCAN with spin–orbit coupling", "program": "dft", "known_error": "In our tests on 11 semiconductors with no atom heavier than tellurium, r²SCAN's split-off energies were typically 5% under the measured ones (in Carrier and Wei, arXiv:cond-mat/0403409), while its gaps are usually too narrow, and its spin splittings have had only one test against measurement (Sakano et al., arXiv:1205.3005)."}, "notes": ["The bands, and so the gap, were made self-consistent with spin–orbit coupling, with no atom moved.", "The crystal has an inversion, which with time reversal keeps every level twofold, so no band's spins are split.", "Coordinates of k are in the reciprocal axes of the conventional cell.", "The remaining notes are on the crystal's structure and ground state.", "In a crystal of molecules, the gap in r²SCAN+rVV10 was typically 35 to 45% narrower than by G₀W₀ in our tests."], "structure": {"cell": {"a": 5.125, "b": 6.499, "c": 12.672, "alpha": 86.97, "beta": 81.31, "gamma": 74.12}, "sites": [["C", "2i", -0.0028, 0.2786, 0.2797], ["C", "2i", 0.0099, 0.7837, 0.1595], ["C", "2i", 0.1131, 0.1933, 0.4823], ["C", "2i", 0.1951, 0.6302, 0.6311], ["C", "2i", 0.2176, 0.7471, 0.0604], ["C", "2i", 0.2418, 0.1457, 0.2944], ["C", "2i", 0.3781, 0.5119, 0.0439], ["H", "2i", -0.0083, 0.7682, 0.3152], ["H", "2i", 0.1138, 0.8098, -0.0081], ["H", "2i", 0.3631, 0.8397, 0.0683], ["H", "2i", 0.2433, 0.4201, 0.0233], ["H", "2i", 0.3994, 0.0684, 0.231], ["H", "2i", 0.4202, 0.5663, 0.4177], ["H", "2i", 0.4858, 0.0052, 0.4089], ["H", "2i", 0.48, 0.453, 0.7195], ["H", "2i", 0.5497, 0.5573, 0.8818], ["O", "2i", 0.1253, 0.7253, 0.2475], ["O", "2i", 0.1848, 0.149, 0.5737], ["O", "2i", 0.236, 0.1395, 0.8389], ["N", "2i", 0.1332, 0.6775, 0.532], ["N", "2i", 0.2967, 0.1029, 0.3958], ["N", "2i", 0.4357, 0.4996, 0.6456], ["F", "2i", 0.0726, 0.6715, 0.8188]], "relaxed_in": "r²SCAN+rVV10", "starting_structure": "a measured one from the Crystallography Open Database"}, "values": {"r²SCAN_gap_without_the_coupling_eV": 3.68, "r²SCAN_gap_with_the_coupling_eV": 3.67, "valence_top_at": "near k = (0.13, −0.12, 0.17)", "conduction_bottom_at": "Γ", "valence_spin_splitting_meV": 0, "valence_spin_splitting_coefficient_α_eV_Å": 0, "conduction_spin_splitting_meV": 0, "conduction_spin_splitting_coefficient_α_eV_Å": 0}, "ground_state": {"method": "r²SCAN+rVV10", "program": "dft", "energy_above_hull_meV_per_atom": 184, "magnetic_order": "none"}, "notes_on_the_results": {"notes": ["Without the coupling, neither edge is a threefold level that lies clear of the other bands, so no split-off energy is given.", "The remaining notes are on the crystal's structure and ground state.", "Its volume ends 5% smaller than in the measured structure from which it began. The calculation leaves out thermal and zero-point expansion."]}, "run_times": {"this_property": ["r²SCAN single point, 2 runs (46 atoms): 8 s (24 k-points) and 17 s (120 k-points) on 16 vCPUs (AMD EPYC).", "r²SCAN single point with band energies, 3 runs (46 atoms, 24 k-points): from 6 s (bands at 15 k-points) to 16 s (bands at 108 k-points) on 16 vCPUs (AMD EPYC), summing to 31 s.", "r²SCAN+SOC single point with band energies (46 atoms, 24 k-points, with a search for the band edges over many further k-points): 15 s on 16 vCPUs (AMD EPYC).", "Together these used 19 vCPU-minutes."]}}